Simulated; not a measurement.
{"formula": "Na3Ca2TaO6", "space_group": "Fddd", "property": "band gap", "method": {"name": "HSE06, without phonons or spin–orbit coupling, but for the values that name the coupling", "program": "dft"}, "notes": ["The change that spin–orbit coupling makes to the gap is from HSE06 made self-consistent with it.", "Coordinates of k are in the reciprocal axes of the conventional cell."], "structure": {"origin_choice": 2, "cell": {"a": 6.573, "b": 9.459, "c": 19.596}, "sites": [["Na", "8a", 0.125, 0.125, 0.125], ["Na", "16g", 0.125, 0.125, 0.2885], ["Ca", "16g", 0.125, 0.125, 0.4556], ["Ta", "8b", 0.125, 0.125, 0.625], ["O", "16f", 0.125, 0.4125, 0.125], ["O", "32h", 0.0907, 0.3712, 0.8014]], "relaxed_in": "r²SCAN", "starting_structure": "a measured one from the Crystallography Open Database"}, "values": {"band_gap_eV": 5.93, "gap_type": "indirect", "valence_top_at": "zone-boundary point k = (0, 1, 1)", "conduction_bottom_at": "Γ", "least_direct_gap_eV": 5.98, "least_direct_gap_at": "Γ", "band_gap_with_spin_orbit_eV": 5.92, "gap_type_with_spin_orbit": "indirect, but nearly direct", "least_direct_gap_with_spin_orbit_eV": 5.93}, "ground_state": {"method": "r²SCAN", "program": "dft", "energy_above_hull_meV_per_atom": 0, "band_gap_eV": 4.83, "band_gap_with_spin_orbit_eV": 4.81, "magnetic_order": "none"}, "notes_on_the_results": {"on_the_method": {"known_error": "In our tests on 35 oxides of early transition metals to which it gave over 4 eV, HSE06's gap was always wider than the measured one, mostly an edge of absorption, by 1.0 eV on average."}}, "run_times": {"this_property": ["HSE06 single point with band energies, 2 runs (24 atoms): 22 s (15 k-points, bands at 1 k-point) and 43 s (25 k-points, bands at 5 k-points) on 16 vCPUs (AMD EPYC).", "HSE06+SOC single point with band energies (24 atoms, 15 k-points, bands at 1 k-point): 83 s on 32 vCPUs (AMD EPYC).", "Together these used 62 vCPU-minutes."]}}